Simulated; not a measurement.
{"film": "amorphous TiO₂", "guest": "Co", "charge": "+3", "method": "Plane-wave PAW DFT in our DFT code, at Γ, in fixed periodic cells with one added atom of the guest. Many starts were proposed by a learned potential, and r²SCAN found every structure here, with a cutoff of 330 eV, coarse grids and a held total spin. Energies are single points at those structures, with a free spin and the program's search for lower electronic states, in r²SCAN, r²SCAN+rVV10 and PBEsol at 570 eV, and in HSE06 and DD-PBE0 at 510 eV. (The cutoffs are smooth, and the program's warnings quote their upper ends, 10% higher.) Another method may prefer another site, spin or path than r²SCAN's. DD-PBE0 is PBE0 with 1/ε∞ of exact exchange, here 0.18. A full shell with a wide gap was tested for a magnetic state only in r²SCAN. There is no spin–orbit coupling, and no thermal or zero-point term. A cell's highest filled and lowest empty Kohn–Sham levels are given where they lie at the guest, shifted for its images, which can put them outside the gap.", "cells": "The film is modelled by 6 periodic cells, with no surface, which were chosen from 8 for a low energy and a wide gap. First the learned potential PET-MAD-S 1.6 quenched them from the melt at a median rate of about 50 K/ps, with springs to keep hot anions from pairing. r²SCAN, in an earlier build of our DFT code, then aged each by keeping whichever of over 100 local disturbances lowered it, and r²SCAN+rVV10 relaxed it to zero stress. This record uses 3 of them.", "check_against_measurements": "This film and charge haven't been checked. In the method's main check, which it missed, singly charged ions' barriers in SiO₂ and As₂Se₃ were about a quarter too low. Six looser comparisons were from 56% too low to 31% too high, and four disputed or doubtful measurements were missed by factors of 2 to 9.", "known_errors": "Cells' barriers scatter by a median 21% of their mean. A missed chain leaves a barrier too high, and a missed site too low. Searched twice as hard from another seed, 11 barriers under 2.8 eV moved by a mean of 7% (37% at worst). Higher ones are usually too high: 11 moved by a mean of 12% (39% at worst), mostly downwards. The RPA, at r²SCAN's structures, differed from 113 full shells' barriers by a mean of 4%, and VASP's r²SCAN from 14 barriers by 1%. In cells four times as large, 9 barriers at charge +1 moved by a mean of 1.4%, and 3 other saddles weren't found again. Real films have rarer and deeper traps, and other defects, than a few small cells do.", "film_alone": {"atoms_in_a_cell": {"O": 72, "Ti": 36}, "density_g_per_cm3": 3.83, "r²SCAN_permittivity_at_Γ_as_a_median_of_three_cells": {"static": 33.0, "optical": 5.44}, "gap_at_Γ_eV": {"r²SCAN": 3.01, "r²SCAN+rVV10": 3.01, "PBEsol": 2.63, "HSE06": 4.2, "DD-PBE0": 4.3}}, "definitions": "A cell's barrier is the highest top on the lowest chain of hops found that takes the guest from its lowest site to a site at least 10 Å away, and counts from the lowest site. The search, in r²SCAN, pulled the guest from the low sites in many directions, ran elastic bands between some of them, converged the saddles that mattered, and relaxed to both sides of each. The other methods were run only at the first site and r²SCAN's one or two highest tops, so they can miss their own highest. It's that atom's own barrier, with no field and no other defect. The charge is the whole cell's, and the barrier has no correction for its images. The film's strain energy is that of its atoms as they stand, with the guest taken away, over the untouched film. Its lasting change compares the last site with the first, each emptied and relaxed. Two of the film's atoms count as bonded up to 0.33 Å over their covalent radii's sum, unless both are Si, Ge, B or P and they share two or more N, O or C neighbours. A bond is listed as broken or made only if their distance also changes by over 0.5 Å, and a metal's contacts with metals, Si or Ge aren't listed.", "this_charge's_mean_energy_over_the_stablest_at_mid-gap_eV": {"r²SCAN": 0.3, "HSE06": 0.52}, "mean_barrier_eV": {"r²SCAN": 2.07, "r²SCAN+rVV10": 2.06, "PBEsol": 2.02, "HSE06": 2.32, "DD-PBE0": 2.17}, "methods_spread_percent_of_r²SCAN's": 14, "methods_agree_on_the_cells'_order": false, "rates": {"about": "log₁₀ of the rate a second of such a move, from each method's mean barrier, with an assumed prefactor of 10¹³ a second, no field, and the film and the charge unchanged. An error of 0.2 eV is 1.5 powers of ten at 400 °C.", "100 °C": {"r²SCAN": -15.0, "r²SCAN+rVV10": -14.8, "PBEsol": -14.3, "HSE06": -18.3, "DD-PBE0": -16.3, "r²SCAN's_slowest_and_fastest_cells": [-16.5, -12.9]}, "400 °C": {"r²SCAN": -2.5, "r²SCAN+rVV10": -2.4, "PBEsol": -2.1, "HSE06": -4.4, "DD-PBE0": -3.2, "r²SCAN's_slowest_and_fastest_cells": [-3.3, -1.4]}}, "by_cell": {"cell 1": {"search": "494 pulls and 18 bands met 229 sites and 52 converged saddles, in 18,136 force calls, of which the last 4,276 gained little or nothing.", "barrier_eV": {"r²SCAN": 1.92, "r²SCAN+rVV10": 1.9, "PBEsol": 2.39, "HSE06": 2.12, "DD-PBE0": 2.01}, "r²SCAN": {"lowest_site": {"film's_bonds_changed": {"broken": {"Ti–O": 5}, "made": {"Ti–O": 5}}, "neighbours_Å": "O 1.78, O 1.91, O 1.91, O 1.94, O 1.95", "guest's_Bader_charge_e": 1.56, "cell's_moment_μB": 2.0, "guest's_Hirshfeld_moment_μB": 1.77, "highest_filled_level": {"over_the_film's_valence_edge_eV": 0.4, "share_on_the_guest": 0.65}, "lowest_empty_level": {"over_the_film's_valence_edge_eV": 1.8, "share_on_the_guest": 0.46}, "film's_strain_energy_eV": 3.94, "atoms_within_3.6_Å_of_the_guest_xyz": "O -1.15 1.23 -0.58; O 1.45 -0.97 0.76; O -0.88 -0.53 1.61; O 1.27 1.45 -0.18; O 0.61 -0.98 -1.57; Ti 2.70 0.18 -0.61; Ti -0.03 2.87 -0.59; Ti 0.92 -0.70 2.75; Ti 1.57 -2.59 -0.44; O 0.94 1.17 2.76; O -0.15 -3.15 0.19; Ti -2.43 -0.01 2.44; O -0.83 0.96 -3.24; Ti -2.19 1.64 -2.17; O -0.38 3.31 1.20; O -2.47 -2.55 0.24; O 2.33 1.08 -2.52"}, "highest_top": {"distance_from_the_lowest_site_Å": 9.1, "film's_bonds_changed_since_then": {"broken": {"Ti–O": 7}, "made": {"Ti–O": 8}}, "neighbours_Å": "O 1.83, O 1.86, O 1.88, O 1.92, O 2.31, O 2.41", "guest's_Bader_charge_e": 1.49, "cell's_moment_μB": 2.0, "guest's_Hirshfeld_moment_μB": 1.76, "highest_filled_level": {"over_the_film's_valence_edge_eV": 0.07, "share_on_the_guest": 0.61}, "lowest_empty_level": {"over_the_film's_valence_edge_eV": 1.58, "share_on_the_guest": 0.47}, "film's_strain_energy_eV": 4.88, "atoms_within_3.6_Å_of_the_guest_xyz": "O 0.47 1.76 0.21; O -1.50 0.51 -0.97; O 1.28 -0.49 1.28; O 0.43 -1.72 -0.74; O -1.72 -0.25 1.51; O 0.65 0.62 -2.24; Ti 1.62 1.29 1.71; Ti 0.08 -1.09 -2.49; Ti 1.24 -2.45 0.88; Ti -0.70 2.13 -1.84; Ti -2.70 1.19 0.62; O -0.26 -2.61 1.83; O 0.05 1.47 2.85; O -2.43 -2.16 -0.54; Ti -2.27 -2.26 1.23"}, "hops": [{"top_eV": 1.8, "neighbours_at_the_top_Å": "O 1.99, O 2.01, O 2.15, O 2.19, O 2.32", "next_site_eV": 0.52, "neighbours_there_Å": "O 1.80, O 1.86, O 1.89, O 1.93, O 2.00", "guest_moves_Å": 3.9, "film's_largest_move_Å": 1.2, "lesser_sites_passed": 4}, {"top_eV": 1.36, "top_is": "the highest point of a pull or a band, as no saddle converged", "neighbours_at_the_top_Å": "O 1.78, O 1.81, O 1.90, O 1.97, O 2.02", "next_site_eV": 0.92, "neighbours_there_Å": "O 1.80, O 1.83, O 1.86, O 1.95, O 1.99", "guest_moves_Å": 2.4, "film's_largest_move_Å": 1.0, "lesser_sites_passed": 3}, {"top_eV": 1.5, "neighbours_at_the_top_Å": "O 1.77, O 1.82, O 1.92, O 1.94, O 2.31", "next_site_eV": 1.04, "neighbours_there_Å": "O 1.81, O 1.81, O 1.87, O 1.93, O 2.01", "guest_moves_Å": 0.1, "film's_largest_move_Å": 1.0, "lesser_sites_passed": 1}, {"top_eV": 1.69, "neighbours_at_the_top_Å": "O 1.75, O 1.79, O 1.85, O 1.94, O 2.46", "next_site_eV": 0.7, "neighbours_there_Å": "O 1.77, O 1.81, O 1.85, O 1.88", "guest_moves_Å": 2.3, "film's_largest_move_Å": 0.6}, {"top_eV": 1.92, "neighbours_at_the_top_Å": "O 1.83, O 1.86, O 1.88, O 1.92, O 2.31, O 2.41", "next_site_eV": 1.29, "neighbours_there_Å": "O 1.85, O 1.90, O 1.91, O 1.93, O 1.93", "guest_moves_Å": 2.6, "film's_largest_move_Å": 1.3, "lesser_sites_passed": 4}, {"top_eV": 1.56, "neighbours_at_the_top_Å": "O 1.81, O 1.84, O 1.87, O 1.97, O 2.29", "next_site_eV": 1.03, "neighbours_there_Å": "O 1.85, O 1.86, O 1.92, O 2.02, O 2.12", "guest_moves_Å": 1.3, "film's_largest_move_Å": 1.4, "lesser_sites_passed": 3}], "film's_bonds_changed_at_the_end": {"broken": {"Ti–O": 15}, "made": {"Ti–O": 12}}, "lasting_change_in_the_film_eV": -0.27}}, "cell 2": {"search": "4 paths that a learned potential proposed, 185 pulls and 10 bands met 110 sites and 23 converged saddles, in 7,750 force calls, of which the last 3,693 gained little or nothing.", "barrier_eV": {"r²SCAN": 2.18, "r²SCAN+rVV10": 2.18, "PBEsol": 1.88, "HSE06": 2.45, "DD-PBE0": 2.26}, "r²SCAN": {"lowest_site": {"film's_bonds_changed": "none", "neighbours_Å": "O 1.87, O 1.90, O 1.98, O 2.06, O 2.11", "guest's_Bader_charge_e": 1.71, "cell's_moment_μB": 4.0, "guest's_Hirshfeld_moment_μB": 3.02, "highest_filled_level": {"over_the_film's_valence_edge_eV": -0.19, "share_on_the_guest": 0.23}, "lowest_empty_level": {"over_the_film's_valence_edge_eV": 1.21, "share_on_the_guest": 0.74}, "film's_strain_energy_eV": 3.56, "atoms_within_3.6_Å_of_the_guest_xyz": "O -0.78 -0.72 -1.54; O 0.08 0.57 1.80; O 1.47 0.28 -1.30; O 0.75 -1.89 0.31; O -0.51 2.02 -0.29; O 2.51 -0.06 0.86; O -2.16 -0.97 1.59; Ti 2.50 -1.43 -0.49; Ti 0.72 -0.61 -2.82; Ti -0.57 2.65 1.43; Ti 1.87 0.33 2.59; Ti -0.88 2.36 -2.14; O -1.72 -2.94 -0.49; O 0.29 1.36 -3.21; O -2.36 1.25 -2.29; O -2.26 1.85 2.01; Ti -0.01 -3.52 0.39; Ti -2.03 0.15 2.96"}, "highest_top": {"distance_from_the_lowest_site_Å": 2.6, "film's_bonds_changed_since_then": {"broken": {"Ti–O": 3}, "made": {"Ti–O": 2}}, "neighbours_Å": "O 1.89, O 1.91, O 1.92, O 1.94, O 2.45", "guest's_Bader_charge_e": 1.53, "cell's_moment_μB": 2.0, "guest's_Hirshfeld_moment_μB": 1.9, "highest_filled_level": {"over_the_film's_valence_edge_eV": 0.02, "share_on_the_guest": 0.56}, "lowest_empty_level": {"over_the_film's_valence_edge_eV": 0.99, "share_on_the_guest": 0.44}, "film's_strain_energy_eV": 4.65, "atoms_within_3.6_Å_of_the_guest_xyz": "O -0.54 1.50 1.02; O 1.18 0.52 -1.40; O 0.71 -1.77 0.19; O -1.61 -0.82 0.71; O 2.13 -0.05 1.21; O -2.07 0.80 -1.28; Ti -2.35 1.21 0.41; O -0.03 -1.40 -2.33; Ti -0.79 -2.44 1.18; Ti 2.77 -0.79 -0.50; O -0.22 -0.34 2.94; Ti -0.22 1.59 2.94; Ti 0.55 0.33 -3.29; Ti 0.74 -2.94 -1.48; O 1.77 2.89 0.28; O 3.33 1.10 -0.54; Ti 2.11 2.38 -1.59"}, "hops": [{"top_eV": 2.18, "neighbours_at_the_top_Å": "O 1.89, O 1.91, O 1.92, O 1.94, O 2.45", "next_site_eV": 1.2, "neighbours_there_Å": "O 1.84, O 1.85, O 1.92, O 1.94, O 2.05", "guest_moves_Å": 3.3, "film's_largest_move_Å": 2.3, "lesser_sites_passed": 2}, {"top_eV": 2.12, "neighbours_at_the_top_Å": "O 1.77, O 1.86, O 1.96, O 2.18, O 2.46, O 2.50", "next_site_eV": 1.34, "neighbours_there_Å": "O 1.78, O 1.89, O 1.91, O 1.93, O 2.31, O 2.39", "guest_moves_Å": 1.5, "film's_largest_move_Å": 1.4, "lesser_sites_passed": 1}, {"top_eV": 1.99, "neighbours_at_the_top_Å": "O 1.74, O 1.81, O 1.87, O 2.14, O 2.30", "next_site_eV": 0.72, "neighbours_there_Å": "O 1.78, O 1.96, O 1.96, O 2.00, O 2.20", "guest_moves_Å": 3.5, "film's_largest_move_Å": 1.6, "lesser_sites_passed": 4}, {"top_eV": 1.83, "neighbours_at_the_top_Å": "O 1.81, O 1.89, O 1.96, O 2.29, O 2.31, O 2.38", "next_site_eV": 1.57, "neighbours_there_Å": "O 1.82, O 1.86, O 1.95, O 2.00, O 2.29", "guest_moves_Å": 1.2, "film's_largest_move_Å": 0.9}, {"top_eV": 1.98, "neighbours_at_the_top_Å": "O 1.83, O 1.87, O 2.01, O 2.30", "next_site_eV": 1.34, "neighbours_there_Å": "O 1.83, O 1.86, O 1.94, O 1.96", "guest_moves_Å": 1.9, "film's_largest_move_Å": 0.4}, {"top_eV": 1.74, "neighbours_at_the_top_Å": "O 1.78, O 1.78, O 1.90", "next_site_eV": 1.58, "neighbours_there_Å": "O 1.80, O 1.86, O 2.01, O 2.09, O 2.18", "guest_moves_Å": 2.4, "film's_largest_move_Å": 0.8, "lesser_sites_passed": 4}], "film's_bonds_changed_at_the_end": {"broken": {"Ti–O": 2}, "made": {"Ti–O": 1}}, "lasting_change_in_the_film_eV": 0.0}}, "cell 3": {"search": "11 paths that a learned potential proposed, 488 pulls and 22 bands met 199 sites and 53 converged saddles, in 18,352 force calls, of which the last 3,803 gained little or nothing. It had gone on from a lower site that was found after it first ended.", "barrier_eV": {"r²SCAN": 2.12, "r²SCAN+rVV10": 2.1, "PBEsol": 1.8, "HSE06": 2.38, "DD-PBE0": 2.23}, "r²SCAN": {"lowest_site": {"film's_bonds_changed": {"broken": {"Ti–O": 7}, "made": {"Ti–O": 6}}, "neighbours_Å": "O 1.82, O 1.90, O 1.90, O 1.98, O 2.02", "guest's_Bader_charge_e": 1.73, "cell's_moment_μB": 4.0, "guest's_Hirshfeld_moment_μB": 3.01, "highest_filled_level": {"over_the_film's_valence_edge_eV": 0.12, "share_on_the_guest": 0.61}, "lowest_empty_level": {"over_the_film's_valence_edge_eV": 1.32, "share_on_the_guest": 0.73}, "film's_strain_energy_eV": 4.27, "atoms_within_3.6_Å_of_the_guest_xyz": "O 0.50 1.16 -1.31; O -1.36 0.17 1.32; O 1.34 0.08 1.35; O 0.32 -1.76 -0.86; O -1.69 -0.15 -1.10; Ti -3.11 -0.15 0.27; Ti -1.51 -2.30 -1.64; Ti 1.96 1.12 -2.34; O -2.61 -2.13 -0.03; Ti 1.46 -1.03 2.98; Ti 2.92 1.14 1.53; Ti -2.02 0.62 -2.79; O 3.21 0.26 -1.39; Ti 1.37 -2.37 -2.23; O -0.09 2.81 2.17; O -0.44 -1.51 3.20; O 1.36 -0.77 -3.22; Ti -1.93 2.38 1.83"}, "highest_top": {"distance_from_the_lowest_site_Å": 7.6, "film's_bonds_changed_since_then": {"broken": {"Ti–O": 6}, "made": {"Ti–O": 9}}, "neighbours_Å": "O 1.77, O 1.91, O 1.97, O 2.13, O 2.17", "guest's_Bader_charge_e": 1.59, "cell's_moment_μB": 4.0, "guest's_Hirshfeld_moment_μB": 2.92, "highest_filled_level": {"over_the_film's_valence_edge_eV": -0.18, "share_on_the_guest": 0.22}, "lowest_empty_level": {"over_the_film's_valence_edge_eV": 1.05, "share_on_the_guest": 0.68}, "film's_strain_energy_eV": 3.9, "atoms_within_3.6_Å_of_the_guest_xyz": "O 1.50 -0.93 -0.23; O -1.60 -0.71 -0.75; O 1.09 1.39 0.85; O -0.51 -0.61 1.98; O -0.71 1.72 -1.11; O -1.94 1.19 1.17; Ti -0.50 1.44 2.29; Ti -2.37 -0.90 1.15; Ti 2.83 0.55 0.33; Ti -1.81 0.70 -2.20; Ti 0.64 2.99 -0.45; O -0.67 -0.16 -3.18; Ti -1.38 -2.73 -1.27; O -1.91 -2.66 0.63; Ti 2.07 -2.82 -0.19; O 1.96 2.34 -1.76; O -0.55 3.31 1.16"}, "hops": [{"top_eV": 1.84, "neighbours_at_the_top_Å": "O 1.77, O 1.80, O 1.96, O 2.36", "next_site_eV": 1.31, "neighbours_there_Å": "O 1.92, O 1.94, O 1.99, O 2.03, O 2.03, O 2.33", "guest_moves_Å": 2.3, "film's_largest_move_Å": 2.0, "lesser_sites_passed": 4}, {"top_eV": 2.05, "neighbours_at_the_top_Å": "O 1.76, O 1.79, O 1.91", "next_site_eV": 1.04, "neighbours_there_Å": "O 1.86, O 1.91, O 1.91, O 1.99, O 2.15, O 2.47", "guest_moves_Å": 2.7, "film's_largest_move_Å": 0.8, "lesser_sites_passed": 1}, {"top_eV": 1.71, "neighbours_at_the_top_Å": "O 1.76, O 1.80, O 1.92, O 2.47, O 2.50", "next_site_eV": 0.53, "neighbours_there_Å": "O 1.77, O 1.84, O 1.93, O 2.05, O 2.15", "guest_moves_Å": 1.8, "film's_largest_move_Å": 1.5, "lesser_sites_passed": 2}, {"top_eV": 2.12, "neighbours_at_the_top_Å": "O 1.77, O 1.91, O 1.97, O 2.13, O 2.17", "next_site_eV": 0.53, "neighbours_there_Å": "O 1.83, O 1.89, O 1.90, O 1.99, O 2.16", "guest_moves_Å": 4.7, "film's_largest_move_Å": 1.5, "lesser_sites_passed": 6}, {"top_eV": 1.13, "neighbours_at_the_top_Å": "O 1.81, O 1.82, O 1.89, O 1.91", "next_site_eV": 0.54, "neighbours_there_Å": "O 1.84, O 1.85, O 1.94, O 1.98, O 2.18", "guest_moves_Å": 2.2, "film's_largest_move_Å": 0.8, "lesser_sites_passed": 1}, {"top_eV": 1.52, "neighbours_at_the_top_Å": "O 1.80, O 1.83, O 2.04, O 2.09, O 2.31", "next_site_eV": 0.93, "neighbours_there_Å": "O 1.75, O 1.92, O 1.92, O 1.99, O 2.04", "guest_moves_Å": 2.2, "film's_largest_move_Å": 0.4, "lesser_sites_passed": 1}], "film's_bonds_changed_at_the_end": {"broken": {"Ti–O": 9}, "made": {"Ti–O": 8}}, "lasting_change_in_the_film_eV": -0.42}}}, "doubts": ["Some of these results are doubtful; see the notes after them."], "notes_on_the_results": {"doubts": ["At the highest top in cell 2, the state in r²SCAN, r²SCAN+rVV10, PBEsol and DD-PBE0 has a moment of about 2 μB, but the structure was found with 4.", "In the single step over the highest top in cell 3, one of the film's atoms moves 1.0 Å, and the guest only 0.2 Å. That may be what frees the guest, or a lower chain may avoid it."]}, "run_times": ["further relaxations at one charge, in r²SCAN at the searches' cutoff, in our DFT code, 2 runs (109 atoms): 195 to 207 s each on one H100.", "a stretch of the search for hops, in r²SCAN at the searches' cutoff, in our DFT code, 8 runs (109 atoms): 837 to 4,253 s each on one H100.", "bands that could complete a lower chain, in r²SCAN at the searches' cutoff, in our DFT code, 3 runs (109 atoms): 54 to 102 s each on one H100.", "single points in r²SCAN, with the search for lower states, in our DFT code, 12 runs (108 to 109 atoms): 79 to 7,310 s each on 8 vCPUs (AMD EPYC, AMD EPYC 9755, Intel Xeon).", "single points in r²SCAN, then r²SCAN+rVV10, then PBEsol, with the search for lower states, in our DFT code, 9 runs (109 atoms): 488 to 2,416 s each on 8 vCPUs (AMD EPYC, AMD EPYC 9755, Intel Xeon).", "single points in HSE06, then DD-PBE0, with the search for lower states, in our DFT code, 9 runs (109 atoms): 43 to 75 s each on one H100.", "relaxations of the film with the guest taken out, in r²SCAN at the searches' cutoff, in our DFT code, 4 runs (108 atoms): 175 to 681 s each on 4 vCPUs (AMD EPYC 9755, Intel Xeon).", "searches for saddles and their ends with a learned potential, and not DFT, 6 runs (109 atoms): 292 to 819 s each on one shared H100.", "saddles from proposed paths, in r²SCAN at the searches' cutoff, in our DFT code, 3 runs (109 atoms): 209 to 286 s each on one H100.", "further relaxations at one charge, in r²SCAN at the searches' cutoff, in our DFT code (109 atoms): 4,010 s on 16 vCPUs (Intel Xeon 6975P-C)."]}